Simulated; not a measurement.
{"formula": "BaAg6Sn2", "space_group": "P4/mmm", "property": "relaxed structure and formation energy", "method": {"name": "r²SCAN", "program": "dft", "known_error": "On alloys and other crystals with few anions or none in our tests, it missed measured formation enthalpies by 0.05 eV per atom and volumes by 1.5% on average. Its competing phases and elements may have used any of our builds. Put on one zero, their energies agreed within 0.13 meV per atom in nine of ten, but about one magnetic run in fifty ended in another state."}, "notes": ["A learned potential took the relaxation's first steps, and DFT finished it. No distortion of lower symmetry was looked for, except any that an order of spins or orbitals brings, so the crystal may be unstable against one.", "The values with spin–orbit coupling rest on a further run, with no atom moved. All the others leave it out.", "The hull is built from a list of measured and predicted phases of these elements, in the same method. Most of those were relaxed by a learned potential and then loosely by DFT, which in a few left the potential's cell as it was.", "In our tests the cohesive energies of 22 transition metals missed by 0.4 eV per atom on average, and a compound carries its elements' errors in proportion.", "The states at the Fermi level are averaged over about 0.1 eV.", "A label such as Ag1 counts that element's sites, in the structure's order.", "The formation energy is relative to bcc Ba, fcc Ag and grey Sn.", "Our list of phases has no other structure of this formula, so none was compared.", "r²SCAN puts grey tin, the reference for Sn, about 0.1 eV per atom too far below white tin, the metal (against the real difference in Mehl et al., arXiv:2010.07168). So a metal's formation energy can be about 0.1 eV too high for each Sn atom, as our fit to measured intermetallics also finds, with a wide scatter. That changes its energy above the hull only where elemental Sn is a competing phase."], "structure": {"cell": {"a": 4.802, "c": 8.921}, "sites": [["Ba", "1a", 0, 0, 0], ["Ag", "1b", 0, 0, 0.5], ["Ag", "1d", 0.5, 0.5, 0.5], ["Ag", "4i", 0, 0.5, 0.3268], ["Sn", "2h", 0.5, 0.5, 0.1637]], "relaxed_in": "r²SCAN", "before_relaxation": {"source": "a calculated one from the Alexandria database", "space_group": "P4/mmm", "cell": {"a": 4.876, "c": 8.928}, "sites": [["Ba", "1a", 0, 0, 0], ["Ag", "1b", 0, 0, 0.5], ["Ag", "1d", 0.5, 0.5, 0.5], ["Ag", "4i", 0, 0.5, 0.3238], ["Sn", "2h", 0.5, 0.5, 0.165]]}}, "values": {"formation_energy_eV_per_atom": -0.206, "energy_above_hull_meV_per_atom": 34, "cohesive_energy_eV_per_atom": 3.07, "band_gap_eV": 0.0, "states_at_fermi_level_per_eV_per_atom": 0.29, "unenhanced_sommerfeld_coefficient_mJ_per_K2_per_mol_of_atoms": 0.68, "density_g_per_cm3": 8.25, "volume_Å3_per_atom": 22.86, "magnetic_order": "none", "formation_energy_with_spin_orbit_eV_per_atom": -0.205, "band_gap_with_spin_orbit_eV": 0.0, "states_at_fermi_level_with_spin_orbit_per_eV_per_atom": 0.29, "dimensions_of_bonding": 3, "is_polar": false, "nearest_neighbours_Å": {"Ag–Sn": 2.81, "Ag–Ag": 2.86, "Ba–Sn": 3.7}, "neighbours": {"Ba": "8 Sn at 3.70 Å and 8 Ag at 3.78 Å", "Ag1": "8 Ag at 2.86 Å [cube]", "Ag2": "8 Ag at 2.86 Å and 2 Sn at 3.00 Å", "Ag3": "2 Sn at 2.81 Å, 9 Ag (4 at 2.86, 1 at 3.09 and 4 at 3.40 Å) and 2 Ba at 3.78 Å", "Sn": "5 Ag (4 at 2.81 and 1 at 3.00 Å), 1 Sn at 2.92 Å and 4 Ba at 3.70 Å"}, "lowest_mixture_of_other_formulas": [{"formula": "BaAg2Sn2", "space_group": "I4/mmm", "share_of_atoms": 0.556, "formation_energy_eV_per_atom": -0.432, "structure_is_from": "the Materials Project"}, {"formula": "Ag", "share_of_atoms": 0.444}], "energy_above_that_mixture_meV_per_atom": 34}, "notes_on_the_results": {"notes": ["The relaxed crystal is itself among the listed phases, one from Alexandria.", "No lower state came from starting with parallel or opposed spins."]}, "run_times": {"relaxation_and_ground_state": ["The learned potential PET-MAD, first guess at the structure, which DFT may not use (9 atoms): 16 s on 4 vCPUs (AMD EPYC).", "r²SCAN single point, 13 runs: from 6 s (9 atoms, 200 k-points, light settings) to 66 s (18 atoms, 96 k-points, spin-polarised, light settings) on 4 vCPUs, summing to 5.2 min.", "r²SCAN relaxation (9 atoms, 192 k-points, 5 steps): 12 s on 4 vCPUs (Intel Xeon 6975P-C).", "r²SCAN single point with band energies (9 atoms, 192 k-points, bands at 121 k-points): 54 s on 4 vCPUs (Intel Xeon Platinum 8375C).", "r²SCAN single point with density of states (9 atoms, 108 k-points, 864-point k-mesh for the density of states): 21 s on 4 vCPUs (Intel Xeon 6975P-C).", "r²SCAN+SOC single point with density of states (9 atoms, 108 k-points, 864-point k-mesh for the density of states): 4 s on one H100 GPU.", "Together these used 28 vCPU-minutes and 4 s of an H100."]}}